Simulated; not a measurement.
{"formula": "Ti6Co16Si7", "space_group": "Fm-3m", "property": "surface energy and work function", "of": {"face": "(1 1 1)", "terminations": ["3 Si, with Co at 0.92 Å, 3 Co at 1.09 Å, 3 Ti at 1.32 Å, 3 Co at 2.44 Å and CoSi4 at 3.18 Å beneath it as cut", "Co, with 3 Co at 0.17 Å, 3 Ti at 0.40 Å, 3 Co at 1.52 Å and Co at 2.20 Å beneath it as cut"]}, "method": {"name": "r²SCAN on a slab", "program": "dft", "known_error": "In our r²SCAN tests on four faces of Fe and Ni, work functions were 0.25 to 1.0 eV too low, and Fe's mean surface energy matched measurement; other magnets' are untested."}, "notes": ["The slab was started in the crystal's magnetic order, and no other was tried at the face.", "The surface stress is rough: in our test on one face of a metal, it went from 0.8 to 1.9 N/m with the mesh and the thickness.", "The moments are sizes, for each element's outermost atoms, however deep those lie. Each is within a sphere whose radius is about 0.4 of its atom's shortest bond, so a change in that bond at the face changes the value by that alone.", "The slab's two sides differ, so its energy and stress are their means, and any pair of numbers is in the order of the terminations.", "The slab is bare and stoichiometric. A learned potential (PET-OMat) chose its cut and starting positions, from which r²SCAN relaxed it, with its middle held. A reconstruction may have been missed, and no other thickness was tried.", "The remaining notes are on the crystal's structure and ground state.", "r²SCAN puts the magnetic metals Cr, Fe and Co too low in energy beside many of their compounds, so one that has been made can seem unstable, most of all where that element is among its competing phases.", "r²SCAN can give a metal moments that are too large, or that the real one lacks, and can choose the wrong order."], "structure": {"cell": {"a": 11.077}, "sites": [["Ti", "24e", 0.2938, 0, 0], ["Co", "32f", 0.1188, 0.1188, 0.1188], ["Co", "32f", 0.3292, 0.3292, 0.3292], ["Si", "4a", 0, 0, 0], ["Si", "24d", 0, 0.25, 0.25]], "relaxed_in": "r²SCAN", "starting_structure": "a calculated one from the Materials Project", "slab": {"atoms": 58, "thickness_A": 12.8, "surface_cell": {"a": 7.83, "b": 7.83, "gamma": 120.0}}}, "values": {"mean_surface_energy_J_per_m2": 2.43, "work_function_eV": [4.9, 4.09], "mean_tensile_surface_stress_averaged_over_directions_N_per_m": 1.3, "outer_atoms_move_out_from_slab_middle_A": [{"Si": -0.15}, {"Co": 0.07}], "moment_within_spheres_of_topmost_atoms_μB": [{"Co": 0.43}, {"Co": 1.62}], "their_moment_within_spheres_in_the_crystal_μB": [{"Co": 0.74}, {"Co": 0.74}]}, "ground_state": {"method": "r²SCAN", "program": "dft", "energy_above_hull_meV_per_atom": 69, "magnetic_order": "antiferromagnetic"}, "notes_on_the_results": {"notes": ["The cut breaks 22.6 Co–Si (2.26 to 2.44 Å), 11.3 Co–Co (2.47 Å), 11.3 Ti–Co (2.70 Å), 11.3 Ti–Si (2.81 Å) and 11.3 Ti–Ti (3.23 Å) bonds per nm², for the two new faces together.", "Another cut of this face gives 2.36 J/m², as the mean of its two sides."]}, "run_times": {"this_property": ["The learned potential PET-OMat, first guess at the structure, which DFT may not use (29 atoms): 13 s on 4 vCPUs (AMD EPYC).", "The learned potential PET-OMat, screening and relaxations of candidate slabs, 3 runs (at most 96 atoms): from 48 s (1 face) to 2.4 min (3 faces) on 16 vCPUs, summing to 4.2 min.", "r²SCAN relaxation in a fixed cell, 4 runs (spin-polarised, cell with vacuum, 6 steps): from 4.7 min (58 atoms, 25 k-points) to 19 min (87 atoms, 20 k-points) on 16 vCPUs (Intel Xeon), summing to 39 min.", "r²SCAN single point, 7 runs (spin-polarised): from 83 s (58 atoms, 49 k-points, cell with vacuum) to 6.2 min (29 atoms, 595 k-points) on 16 vCPUs, summing to 23 min.", "Together these used 18 vCPU-hours.", "These runs were for 4 cuts of its faces together."]}}